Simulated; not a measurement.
{"formula": "CsPO2N2H4", "space_group": "P4_32_12", "property": "lattice thermal conductivity", "of": {"temperature_K": 600}, "method": {"name": "the phonons' Boltzmann equation with three-phonon, four-phonon and isotope scattering, and wave-like tunnelling between branches, on forces from r²SCAN", "program": "The DFT code, phono3py 4.13 and FourPhonon 1.3, with our own scripts for the force constants", "known_error": "In our tests near 300 K, some in PBEsol, crystals that were too anharmonic for this method or had imaginary modes came out at 0.3 to 4 times the measured value."}, "notes": ["The crystal is taken as perfectly ordered, and any mixing of its elements on one kind of site, as in a solid solution, would usually lower the conductivity, and greatly if their masses differ widely.", "Wavevectors q are in the reciprocal axes of the conventional cell.", "The remaining notes are on the crystal's structure and ground state.", "The gap in r²SCAN is typically 20 to 30% too narrow, by our tests."], "caution": "Some of these results are doubtful; see the notes after them.", "values": {"conductivity_W_per_m_K": null}, "structure": {"cell": {"a": 5.603, "c": 15.452}, "sites": [["Cs", "4a", 0.1421, 0.1421, 0], ["P", "4a", 0.6015, 0.6015, 0], ["O", "8b", 0.1354, 0.1458, 0.7931], ["N", "8b", 0.1344, 0.691, 0.1717], ["H", "8b", 0.0173, 0.3726, 0.441], ["H", "8b", 0.2139, 0.2177, 0.6136]], "relaxed_in": "r²SCAN", "starting_structure": "a calculated one from the Materials Project"}, "ground_state": {"method": "r²SCAN", "program": "dft", "energy_above_hull_meV_per_atom": 0, "magnetic_order": "none"}, "notes_on_the_results": {"notes": ["The conductivity isn't settled, since the calculation gives its phonons a mean width of 28.5% of their frequencies, counting none as over 100%, which is too wide for the method, whose limit is 8%. That width may be the method's error, since the crystal has stiff bonds, with phonons up to 3476 cm⁻¹, and where such bonds swing, as in a molecular ion, this method can overstate four-phonon scattering. Without four-phonon scattering, whose calculated rates are unsure once they are so high, the mean width would be 7.3%. The fitted force constants give no imaginary phonon.", "The solution itself came to 1.70 W/(m K), as a mean over directions. That and the figures below may be far off, and count as no values. In our tests, crystals that were too anharmonic mostly came out at 0.4 to 0.9 times their measured conductivities, but CuI at 4 times. The force constants were fitted to the forces in 36 randomly displaced supercells, with Born charges found by perturbation theory with r²SCAN.", "By direction, the solution came to 1.94 W/(m K) in the plane of a and b, and 1.23 along c.", "The heat capacity is 2.41 MJ/(m³ K). In displacements as large as classical thermal motion's, the cubic forces are 23% of the harmonic ones. The strongest bonds set that figure, which says little of a loosely held atom. Over all the modes, most of which carry little heat, the phonons' widths are on average 28.5% of their frequencies, and would be 7.3% without four-phonon scattering. Four-phonon collisions make 27% of the scattering of those that carry the heat.", "Half of the heat is carried by phonons below 31 cm⁻¹, and nine tenths below 67, in a spectrum that reaches 3476 and whose widest gap runs from 1625 to 3356. Half is carried by free paths of over 4.4 nm, in modes that hold 0.43% of the heat capacity. Half is carried by phonons that are faster than 1.7 km/s, and half by those that live longer than 2.4 ps. These medians follow whichever modes still carry the heat, so more scattering can raise them.", "By frequency, in steps of 20 cm⁻¹ from zero, the shares of the heat are 19, 49, 18, 5, 1, 1 and 1%, with 5% above 140. By branch, counted from the lowest at each wavevector, the first 6 carry 25, 24, 14, 5, 12 and 2%, and the other 114 together 18%.", "These are the 8 modes with the largest shares of the heat on this mesh of 147 wavevectors, each with its number of equivalent wavevectors, its frequency, speed and lifetime, and their joint share: branch 1 at q = (1/7, 0, 0), ×4, 15 cm⁻¹, 1.8 km/s, 11 ps, 7.9%; branch 3 at q = (1/7, 0, 0), ×4, 29 cm⁻¹, 3.2 km/s, 3.2 ps, 7.2%; branch 5 at q = (1/7, 0, 1/3), ×8, 36 cm⁻¹, 2.7 km/s, 2.4 ps, 6.6%; branch 2 at q = (1/7, 0, 0), ×4, 22 cm⁻¹, 2.4 km/s, 4.6 ps, 6.1%; branch 1 at q = (0, 0, 1/3), ×2, 12 cm⁻¹, 1.7 km/s, 18 ps, 5.0%; branch 2 at q = (0, 0, 1/3), ×2, 13 cm⁻¹, 1.6 km/s, 17 ps, 4.3%; branch 2 at q = (1/7, 0, 1/3), ×8, 24 cm⁻¹, 2.1 km/s, 2.4 ps, 4.0%; branch 1 at q = (1/7, 0, 1/3), ×8, 22 cm⁻¹, 1.9 km/s, 2.0 ps, 2.6%. The modes nearest Γ also stand for the longer waves that the mesh misses, so their shares, and those of the lowest frequencies, depend on the mesh. The four-phonon rates are sampled at random, so the lifetime and share of a mode that is scattered mostly that way can be far off.", "It would be 7% higher without four-phonon scattering, the same with one isotope of each element, and the same by relaxation times. Tunnelling between modes gives 88% of it, or 1.5 W/(m K), which is left out of the shares of the heat above. Our own correction for the longest sound waves, which phono3py's mesh samples poorly, gives 3% of the conductivity. In grains of 100 nm, whose walls scatter every phonon, it is 1.69 W/(m K), or 99% as much. That includes 1.5 W/(m K) of tunnelling, which was calculated again with the walls' scattering added to the modes' widths. Of the heat in those grains, tunnelling aside, half is carried below 32 cm⁻¹ and nine tenths below 69, and the lowest three branches carry 60%. With tunnelling, the conductivity within such a grain is 1.93 W/(m K) along a, 1.93 along b and 1.21 along c. Tunnelling isn't calculated again for the mean values without four-phonon scattering and with one isotope of each element, but is held at 1.5 W/(m K).", "By the fitted force constants, the lowest optical mode at Γ is 29 cm⁻¹, moving the atoms mostly perpendicular to c, with 63% of its kinetic energy on Cs, 14% on O, 12% on P and 10% on N; and the lowest mode of the waves that double the cell, at Z, is 17 cm⁻¹, moving the atoms mostly perpendicular to c, with 59% of its kinetic energy on Cs, 14% on O, 13% on P and 12% on N. Under 40 cm⁻¹ the fit can be off by tens of cm⁻¹, and can hide a weak instability. A mode can be low because its atoms are heavy, so these shares needn't show which atom is held most loosely.", "At 600 K its phonons are strongly damped. Heat then also shifts their frequencies, which is left out, and can change the value by a third or more. The widths and the four-phonon share may be too high, and the conductivity too low, since the crystal has stiff bonds, with phonons up to 3476 cm⁻¹, and where such bonds swing, as in a molecular ion, this method can overstate four-phonon scattering. Hydrogen's zero-point motion is large, and its effect on the force constants is left out. In our test, r²SCAN gave LiH 1.5 times its measured conductivity, and NaH 3 times a pressed pellet's.", "A separate calculation of its harmonic spectrum, by frozen waves, found no imaginary mode at its own wavevectors."]}, "run_times": {"this_property": ["Drawing of randomly displaced supercells: 5 s on 4 vCPUs (AMD EPYC).", "r²SCAN single point, 40 runs: from 8 s (120 atoms, 2 k-points) to 29 s (200 atoms, 3 k-points) on 16 vCPUs (AMD EPYC), summing to 11 min.", "r²SCAN DFPT permittivity and Born charges with their ground state (40 atoms, 16 k-points, further k-points of its own for the field's response): 20 s on 16 vCPUs (AMD EPYC).", "phono3py and FourPhonon, phonon Boltzmann transport with three-phonon scattering and randomly sampled four-phonon processes, after a fit of force constants to given forces (40 atoms, 147 three-phonon q-points): 7.6 min on 16 vCPUs (AMD EPYC).", "Together these used 5.0 vCPU-hours."]}}